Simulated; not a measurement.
{"formula": "Rb2OsI2Br4", "space_group": "Fmmm", "property": "Bader charges", "method": {"name": "r²SCAN+rVV10, with Bader's analysis of the density", "program": "our DFT code", "known_error": "In our tests on over 100 crystals, our DFT code's and VASP's mean charges of an element differed by 0.01 e in the median, and by about 0.3 e at most, in perchlorates, where our DFT code's match a calculation with all the electrons."}, "notes": ["Sites are numbered by element in the order of the structure's list, and are given only where an element's atoms differ by 0.05 e or more.", "A Bader charge is not an oxidation state: in a salt it's usually smaller, and in an alloy it also counts how the atoms share the space.", "Our own script averages the atoms' charges, and gives any maximum of the density on a bond between two like atoms of a non-metal or metalloid to those atoms.", "The values leave out spin–orbit coupling.", "The remaining notes are on the crystal's structure and ground state.", "Without a U, the gap in r²SCAN+rVV10 of a compound with moments on an open d shell can be several times too narrow.", "The magnetic orders were compared without spin–orbit coupling, which is strong on Os, and can change which is lowest.", "r²SCAN+rVV10 can choose the wrong magnetic order, or give one to a crystal that really has none."], "caution": "The crystal's structure or ground state is in some doubt; see the notes after the results.", "values": {"mean_charges_e": {"Rb": 0.85, "Os": 0.98, "I": -0.38, "Br": -0.48}, "charges_of_unlike_sites_e": {"Br1": -0.45, "Br2": -0.52}, "mean_basin_volumes_Å3": {"Rb": 28.7, "Os": 16.2, "I": 43.5, "Br": 35.9}}, "structure": {"cell": {"a": 10.156, "b": 10.909, "c": 10.98}, "sites": [["Rb", "8f", 0.25, 0.25, 0.25], ["Os", "4a", 0, 0, 0], ["I", "8h", 0, 0.2476, 0], ["Br", "8g", 0.2426, 0, 0], ["Br", "8i", 0, 0, 0.2296]], "relaxed_in": "r²SCAN+rVV10", "starting_structure": "a calculated one from the Alexandria database"}, "ground_state": {"method": "r²SCAN+rVV10", "program": "our DFT code", "energy_above_hull_meV_per_atom": 30, "magnetic_order": "antiferromagnetic"}, "notes_on_the_results": {"notes": ["The remaining notes are on the crystal's structure and ground state.", "The crystal's relaxation began in space group I4/mmm with 9 atoms in the primitive cell, and didn't keep that symmetry.", "Against the structure on which the magnetic orders were first compared, the lowest one's relaxation strains the crystal by up to 4.6% and shifts atoms by up to 0.09 Å.", "By the formula's charges, its Os has four 5d electrons, and in an octahedron spin–orbit coupling usually leaves such an ion with no moment (J = 0). So the real crystal may well have no moments on Os, and no order of them. In our tests K₂OsBr₆ and Ba₂YIrO₆ kept their moments even with the coupling, though both are really non-magnetic (Warzanowski et al., doi:10.1103/PhysRevB.108.125120, 2023; and Hammerath et al., arXiv:1707.06027, 2017)."]}, "run_times": {"this_property": ["Our DFT code, r²SCAN+rVV10 single point with Bader charges (18 atoms, 64 k-points, spin-polarised): 62 s on 16 vCPUs (Intel Xeon)."]}}